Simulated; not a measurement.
{"formula": "GdPuMn2As2O2", "space_group": "P4mm", "property": "Bader charges", "method": {"name": "r²SCAN, with Bader's analysis of the density", "program": "our DFT code", "known_error": "In our tests on over 100 crystals, our DFT code's and VASP's mean charges of an element differed by 0.01 e in the median, and by about 0.3 e at most, in perchlorates, where our DFT code's match a calculation with all the electrons."}, "notes": ["A Bader charge is not an oxidation state: in a salt it's usually smaller, and in an alloy it also counts how the atoms share the space.", "Our own script averages the atoms' charges, and gives any maximum of the density on a bond between two like atoms of a non-metal or metalloid to those atoms.", "Electrons between the atoms, as in an electride, count as an atom's unless the density has a maximum there.", "The values leave out spin–orbit coupling.", "The remaining notes are on the crystal's structure and ground state.", "A partly filled 5f shell has several states in r²SCAN, and a calculation can end in one that is up to 0.1 eV per atom above the lowest, with another gap and another ranking of the magnetic orders. In our tests, r²SCAN's volumes for metals with moments on plutonium ran from 6% too small to 10% too large.", "The ground state's moments on plutonium are the spins alone, without the orbital moments that spin–orbit coupling brings. The real moments on plutonium, and their order, may be quite different, and in many such metals they vanish.", "DFT can miss strong correlation in the 5f bands of plutonium, so the real states at the Fermi level may be quite different.", "The ground state's two gaps alone don't show whether spin–orbit coupling has inverted the bands.", "r²SCAN can give a metal moments that are too large, or that the real one lacks, and can choose the wrong order."], "caution": "The crystal's structure or ground state is in some doubt; see the notes after the results.", "values": {"mean_charges_e": {"Gd": 2.05, "Pu": 1.97, "Mn": 0.72, "As": -1.39, "O": -1.35}, "mean_basin_volumes_Å3": {"Gd": 16.0, "Pu": 19.1, "Mn": 13.4, "As": 27.5, "O": 12.5}}, "structure": {"cell": {"a": 4.002, "c": 8.85}, "sites": [["Gd", "1a", 0, 0, 0], ["Pu", "1b", 0.5, 0.5, 0.2609], ["Mn", "2c", 0.5, 0, 0.6258], ["As", "1a", 0, 0, 0.451], ["As", "1b", 0.5, 0.5, 0.7992], ["O", "2c", 0.5, 0, 0.1228]], "relaxed_in": "r²SCAN", "starting_structure": "a calculated one from the Open Quantum Materials Database"}, "ground_state": {"method": "r²SCAN", "program": "our DFT code", "energy_above_hull_meV_per_atom": 0, "magnetic_order": "ferrimagnetic", "kind_of_order_is_decided_in_this_method": false}, "notes_on_the_results": {"notes": ["The remaining notes are on the crystal's structure and ground state.", "The ground state's bands, in r²SCAN, touch or overlap only slightly, and that functional can close a real gap.", "Its orders lie further apart than couplings of spins could put them, mostly by their fillings of the 5f orbitals, so the order is in doubt."]}, "run_times": {"this_property": ["Our DFT code, r²SCAN single point with Bader charges (8 atoms, 648 k-points, spin-polarised): 64 s on 16 vCPUs (AMD EPYC)."]}}